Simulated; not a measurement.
{"formula": "Ca2NiPoO6", "space_group": "P2_1/c", "property": "effective masses", "method": {"name": "r²SCAN+U without spin–orbit coupling or phonons, as the bare bands' conductivity masses, averaged over each edge's carriers at 300 K", "program": "The DFT code and BoltzTraP2 26.3.1", "known_error": "We have no test on magnets, whose masses depend strongly on the functional and the U."}, "notes": ["A carrier's mass is the harmonic mean over directions.", "The distance to the next band is the least at one k-point, among the states within 0.1 eV of the edge.", "The masses are averaged over magnetic domains.", "Spin–orbit coupling on its heavy atoms can change the masses markedly.", "The moments are held in their order, which a real crystal may have lost at 300 K. Another order, even of nearly the same energy, can halve or double a heavy mass.", "These masses can depend strongly on the U, and with the same U two codes differed by a quarter in one of our tests. Real carriers in such a crystal may hop as small polarons, which are left out.", "The remaining notes are on the crystal's structure and ground state.", "Nearly all the compounds of Po from which the hull is built are copies of like elements' compounds, so a missing competing phase is likelier than usual.", "In our tests on oxides of divalent Mn or Ni, the gap in r²SCAN with a U was mostly too narrow, by up to 1.8 eV.", "r²SCAN+U can choose the wrong magnetic order, or give one to a crystal that really has none."], "values": {"electron_mass_mₑ": 0.75, "electron_masses_by_direction_mₑ": {"along b": 0.63, "at 5° from the normal to the ab plane": 0.77, "at 5° from a": 0.89}, "electron_density_of_states_mass_mₑ": 0.72, "effective_density_of_conduction_states_at_300_K_per_cm3": 1.5e+19, "distance_to_the_next_conduction_band_of_its_spin_eV": 0.55, "hole_mass_mₑ": 1.3, "hole_masses_by_direction_mₑ": {"at 4° from the normal to the ab plane": 0.82, "along b": 1.8, "at 4° from a": 1.9}, "hole_density_of_states_mass_mₑ": 2.3, "effective_density_of_valence_states_at_300_K_per_cm3": 8.9e+19, "distance_to_the_next_valence_band_of_its_spin_eV": 0.07}, "structure": {"cell": {"a": 5.505, "b": 5.694, "c": 9.528, "beta": 124.44}, "sites": [["Ca", "4e", 0.2301, 0.0583, 0.7471], ["Ni", "2a", 0, 0, 0], ["Po", "2d", 0.5, 0, 0.5], ["O", "4e", 0.1472, 0.1987, 0.4482], ["O", "4e", 0.2472, 0.7046, 0.4426], ["O", "4e", 0.3571, 0.04, 0.2507]], "relaxed_in": "r²SCAN+U (U = 2.4 eV on Ni)", "starting_structure": "a guess, made by putting other elements into another crystal's structure, with its cell estimated from like compounds, by learned potentials and a fit to DFT's volumes"}, "ground_state": {"method": "r²SCAN+U", "program": "dft", "energy_above_hull_meV_per_atom": 17, "magnetic_order": "antiferromagnetic"}, "notes_on_the_results": {"notes": ["The magnetic cell is twice as large as the crystal's primitive cell. That folds the bands, so the next band can be the same one, brought from another wavevector."]}, "run_times": {"this_property": ["r²SCAN+U single point with band energies, 7 runs (40 atoms, 96 k-points, spin-polarised): from 3.0 min (bands at 56 k-points) to 9.5 min (bands at 160 k-points) on 16 vCPUs, summing to 35 min.", "BoltzTraP2, band interpolation and Boltzmann transport (40 atoms, 12 bands, 578 irreducible k-points): 6 s on 4 vCPUs (AMD EPYC).", "Together these used 9.3 vCPU-hours."]}}